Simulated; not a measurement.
{"material": "amorphous Be₁O₀.₆₁N₀.₂₆ on InSb", "family": "amorphous insulators on silicon, germanium and other cubic channels", "design": {"channel": "InSb", "host": "Be", "guest": null, "share": 0.3, "nitrogen": 0.3}, "what": "one periodic stack of amorphous Be₁O₀.₆₁N₀.₂₆ and InSb(001), with two interfaces", "formula": "Be126In48N36O84Sb40", "method": "A stack is periodic, with two abrupt interfaces on InSb(001), and has no native oxide, interlayer, hydrogen or fixed charge. Both of the channel's faces end in In. The insulator has just enough extra anions to take the electrons of the faces' cut bonds. The insulator was melted and quenched between the faces by the learned potential PET-MAD, with every mass set to 25 u, under restraints that keep the channel whole, its back bonds free of anions, the anions apart and the film unpolarised. Then r²SCAN relaxed it for up to about eight steps at one k-point, with the channel's inner planes held, and lined up the two sides by the potentials at their atoms. The insulator's edges are medians over 6 cells of the glass alone, which PET-MAD quenched and r²SCAN relaxed. They are from PBE0 with 1/ε∞ of exact exchange, in one snapshot of PET-MAD's zero-point and 300 K vibrations. The channel's edges are HSE06's at r²SCAN's lattice, with the valence edge raised as spin–orbit coupling raises r²SCAN's. The code is our DFT code, but for the channel's lattice and spin–orbit shift and the glass's ε∞, which are VASP's.", "check_against_measurements": {"summary": "This method failed its check, against internal photoemission from one group on 12 channels and photoemission from seven groups on silicon. Between channels, a change in the insulator's conduction edge over the channel's valence edge was 0.68 eV off (root mean square), where 0.5 was allowed and predicting no change gives 0.70. A change of insulator was 0.69 eV off for electrons, against 0.64, and 0.87 for holes, against 0.92. Without silica, both were about twice as far off as predicting no change. Against internal photoemission, the conduction edges of insulators other than silica lay 0.5 eV too low on silicon, on average, and 0.5 eV too high on germanium. Barriers for holes were 0.7 eV too high on average, and Al₂O₃'s and HfO₂'s on silicon 0.9 to 2.3 eV too high. Nine of the alloy channels weren't compared, SiGe among them. The channel's gap, which the barrier for electrons subtracts, is unchecked, as are the density, the permittivity and the bonds.", "properties": {}}, "caveats": ["The potential feels no long-range field, and it sets where the ions near the interface end up, and so the interface's dipole. Melting eight pairs again in r²SCAN moved their mean barriers by up to 0.7 eV, and the standard errors leave that out.", "A stack has a gap if r²SCAN gives it over 0.3 eV at its one k-point. The others are averaged in, and the mean is unsound if they are the majority.", "By our own rule, a cell is partly crystallised if its cations' strongest Bragg peak is over half a perfect crystal's. Glassy ones have 0.15 to 0.4 of it, and some lie between.", "The hybrid's gaps of these glasses can miss those of real films by about 2 eV either way. Silica's is 9.9 eV against a measured 8.9 (Afanas'ev and Stesmans, 2000)."], "caution": "Some of these results are doubtful; see the notes after them.", "this_stack": {"electron_barrier_ev": 4.258, "hole_barrier_ev": 2.311, "r2scan_gap_at_one_k_point_ev": 1.056}, "mean_of_all_stacks": {"electron_barrier_ev": 4.282, "hole_barrier_ev": 2.287, "percent_with_a_gap": 90.0}, "partly_crystallised": false, "strongest_bragg_peak_of_the_cations": 0.098, "mean_atom_of_the_channel_faces": {"bonds_to_insulator_anions": 1.875, "bonds_to_insulator_cations": 0.25, "bonds_along_the_face": 0.0, "share_with_under_four_bonds": 0.188}, "largest_force_left_ev_angstrom": 0.159, "quench_ps": 15.0, "structure_from_learned_potential": {"lattice_angstrom": [[13.113, 0.0, 0.0], [0.0, 13.113, 0.0], [0.0, 0.0, 31.18]], "sites_fractional": [["In", 0.9958, 0.0217, 0.5101], ["In", 0.2393, 0.2052, 0.5177], ["In", 0.0115, 0.4908, 0.5248], ["In", 0.2978, 0.8345, 0.5386], ["In", 0.4981, 0.9701, 0.5123], ["In", 0.688, 0.2076, 0.5256], ["In", 0.4839, 0.5089, 0.5178], ["In", 0.705, 0.7015, 0.5228], ["Sb", 0.1322, 0.3646, 0.4723], ["Sb", 0.3769, 0.1093, 0.4629], ["Sb", 0.1231, 0.8673, 0.4771], ["Sb", 0.3497, 0.6438, 0.4779], ["Sb", 0.6194, 0.3755, 0.4738], ["Sb", 0.8539, 0.1425, 0.4696], ["Sb", 0.6279, 0.849, 0.464], ["Sb", 0.8728, 0.613, 0.4769], ["In", 0.9979, 0.2502, 0.4193], ["In", 0.2375, 0.9876, 0.4193], ["In", 0.0, 0.748, 0.4224], ["In", 0.2531, 0.504, 0.4215], ["In", 0.4994, 0.2506, 0.4194], ["In", 0.7477, 0.9966, 0.4198], ["In", 0.4843, 0.7354, 0.419], ["In", 0.7476, 0.4946, 0.4204], ["Sb", 0.125, 0.125, 0.368], ["Sb", 0.375, 0.375, 0.368], ["Sb", 0.125, 0.625, 0.368], ["Sb", 0.375, 0.875, 0.368], ["Sb", 0.625, 0.125, 0.368], ["Sb", 0.875, 0.375, 0.368], ["Sb", 0.625, 0.625, 0.368], ["Sb", 0.875, 0.875, 0.368], ["In", 0.0, 0.0, 0.3154], ["In", 0.25, 0.25, 0.3154], ["In", 0.0, 0.5, 0.3154], ["In", 0.25, 0.75, 0.3154], ["In", 0.5, 0.0, 0.3154], ["In", 0.75, 0.25, 0.3154], ["In", 0.5, 0.5, 0.3154], ["In", 0.75, 0.75, 0.3154], ["Sb", 0.125, 0.375, 0.2628], ["Sb", 0.375, 0.125, 0.2628], ["Sb", 0.125, 0.875, 0.2628], ["Sb", 0.375, 0.625, 0.2628], ["Sb", 0.625, 0.375, 0.2628], ["Sb", 0.875, 0.125, 0.2628], ["Sb", 0.625, 0.875, 0.2628], ["Sb", 0.875, 0.625, 0.2628], ["In", 0.0, 0.25, 0.2103], ["In", 0.25, 0.0, 0.2103], ["In", 0.0, 0.75, 0.2103], ["In", 0.25, 0.5, 0.2103], ["In", 0.5, 0.25, 0.2103], ["In", 0.75, 0.0, 0.2103], ["In", 0.5, 0.75, 0.2103], ["In", 0.75, 0.5, 0.2103], ["Sb", 0.125, 0.125, 0.1577], ["Sb", 0.375, 0.375, 0.1577], ["Sb", 0.125, 0.625, 0.1577], ["Sb", 0.375, 0.875, 0.1577], ["Sb", 0.625, 0.125, 0.1577], ["Sb", 0.875, 0.375, 0.1577], ["Sb", 0.625, 0.625, 0.1577], ["Sb", 0.875, 0.875, 0.1577], ["In", 0.0026, 0.9978, 0.1052], ["In", 0.2562, 0.2506, 0.1052], ["In", 0.9916, 0.5071, 0.103], ["In", 0.2466, 0.7575, 0.1032], ["In", 0.5041, 0.995, 0.1049], ["In", 0.7451, 0.2603, 0.1058], ["In", 0.4871, 0.5124, 0.1047], ["In", 0.753, 0.7504, 0.1029], ["Sb", 0.1491, 0.401, 0.0568], ["Sb", 0.3863, 0.1259, 0.051], ["Sb", 0.108, 0.8679, 0.049], ["Sb", 0.3949, 0.6589, 0.05], ["Sb", 0.6206, 0.3914, 0.053], ["Sb", 0.8944, 0.1504, 0.0584], ["Sb", 0.6519, 0.9037, 0.0502], ["Sb", 0.8626, 0.622, 0.0458], ["In", 0.0531, 0.2487, 0.0116], ["In", 0.2375, 0.0077, 0.0075], ["In", 0.9684, 0.7467, 0.9825], ["In", 0.2205, 0.5759, 0.009], ["In", 0.5512, 0.2229, 0.0061], ["In", 0.7569, 0.0719, 0.0002], ["In", 0.5704, 0.7604, 0.9935], ["In", 0.718, 0.5137, 0.9875], ["N", 0.8136, 0.5656, 0.7959], ["N", 0.9956, 0.4522, 0.6666], ["Be", 0.6194, 0.2931, 0.6017], ["Be", 0.3398, 0.6739, 0.9366], ["Be", 0.5358, 0.4073, 0.8967], ["Be", 0.6456, 0.8297, 0.5985], ["N", 0.9423, 0.0731, 0.649], ["N", 0.419, 0.4821, 0.7711], ["O", 0.7629, 0.6214, 0.8853], ["O", 0.6383, 0.6375, 0.8142], ["O", 0.938, 0.2848, 0.611], ["Be", 0.2193, 0.1434, 0.7835], ["Be", 0.8941, 0.8141, 0.8249], ["O", 0.5264, 0.4026, 0.8478], ["O", 0.3307, 0.1065, 0.774], ["Be", 0.2071, 0.829, 0.8291], ["N", 0.9496, 0.7579, 0.7818], ["Be", 0.5205, 0.739, 0.7218], ["N", 0.106, 0.9525, 0.6044], ["O", 0.5793, 0.9235, 0.5855], ["O", 0.9771, 0.6181, 0.9109], ["O", 0.8194, 0.4693, 0.7163], ["Be", 0.8178, 0.1586, 0.8735], ["Be", 0.0308, 0.7101, 0.82], ["N", 0.1595, 0.2184, 0.7503], ["O", 0.5139, 0.3009, 0.7739], ["Be", 0.5457, 0.6902, 0.8324], ["Be", 0.3982, 0.0867, 0.7313], ["Be", 0.9134, 0.7163, 0.9009], ["O", 0.0346, 0.6603, 0.6367], ["O", 0.3252, 0.3233, 0.8443], ["Be", 0.1713, 0.6126, 0.8413], ["Be", 0.4685, 0.0882, 0.8746], ["Be", 0.3533, 0.242, 0.6787], ["O", 0.5932, 0.3026, 0.9073], ["Be", 0.7396, 0.3119, 0.7864], ["O", 0.9695, 0.7795, 0.863], ["Be", 0.6351, 0.7896, 0.6626], ["N", 0.2697, 0.5465, 0.8591], ["Be", 0.4865, 0.9574, 0.6098], ["O", 0.3323, 0.698, 0.6639], ["O", 0.1388, 0.905, 0.8548], ["Be", 0.7944, 0.5092, 0.8979], ["Be", 0.8475, 0.4646, 0.8256], ["O", 0.9826, 0.1103, 0.9356], ["Be", 0.699, 0.9821, 0.6529], ["O", 0.5191, 0.8493, 0.9415], ["Be", 0.5138, 0.1474, 0.6591], ["Be", 0.4816, 0.7908, 0.8981], ["O", 0.5816, 0.6205, 0.5509], ["O", 0.3388, 0.0005, 0.6992], ["Be", 0.3214, 0.3763, 0.6192], ["Be", 0.1628, 0.8511, 0.6222], ["O", 0.8297, 0.6869, 0.6341], ["O", 0.2788, 0.7706, 0.9462], ["O", 0.435, 0.6535, 0.8234], ["Be", 0.4094, 0.0336, 0.7922], ["N", 0.1137, 0.0359, 0.6927], ["O", 0.1638, 0.4023, 0.7076], ["O", 0.9222, 0.0023, 0.5684], ["Be", 0.3835, 0.0044, 0.6525], ["O", 0.1539, 0.725, 0.8263], ["O", 0.8027, 0.4177, 0.635], ["Be", 0.234, 0.0636, 0.6842], ["O", 0.102, 0.1497, 0.609], ["O", 0.5657, 0.786, 0.8603], ["Be", 0.7629, 0.2128, 0.7151], ["Be", 0.2611, 0.4304, 0.829], ["O", 0.3068, 0.5641, 0.9483], ["Be", 0.9781, 0.5404, 0.8729], ["Be", 0.072, 0.0439, 0.6404], ["Be", 0.2368, 0.4977, 0.9096], ["Be", 0.092, 0.3613, 0.9225], ["O", 0.5352, 0.2567, 0.5687], ["Be", 0.5316, 0.3301, 0.6574], ["Be", 0.1069, 0.1636, 0.7097], ["O", 0.3137, 0.8606, 0.8075], ["Be", 0.7401, 0.6834, 0.9277], ["Be", 0.2864, 0.07, 0.9144], ["Be", 0.0665, 0.4888, 0.7965], ["N", 0.7355, 0.0556, 0.6147], ["Be", 0.5068, 0.4635, 0.6064], ["O", 0.172, 0.1094, 0.8277], ["Be", 0.7296, 0.7973, 0.7288], ["Be", 0.8076, 0.798, 0.6128], ["O", 0.5257, 0.3676, 0.7032], ["N", 0.817, 0.7104, 0.721], ["O", 0.3426, 0.215, 0.5692], ["Be", 0.7107, 0.1547, 0.8225], ["O", 0.0182, 0.274, 0.815], ["Be", 0.3759, 0.5929, 0.7862], ["N", 0.4857, 0.6258, 0.7096], ["Be", 0.0976, 0.1016, 0.9424], ["N", 0.4162, 0.4269, 0.5728], ["Be", 0.106, 0.6973, 0.6737], ["N", 0.2524, 0.5469, 0.6053], ["Be", 0.2601, 0.6637, 0.6184], ["N", 0.8423, 0.1537, 0.8184], ["N", 0.0458, 0.4745, 0.5875], ["O", 0.0508, 0.5767, 0.833], ["Be", 0.3685, 0.5306, 0.5963], ["O", 0.3034, 0.9815, 0.9462], ["Be", 0.5771, 0.9415, 0.923], ["Be", 0.0736, 0.3601, 0.6818], ["Be", 0.7522, 0.0049, 0.7255], ["Be", 0.3713, 0.4362, 0.7263], ["O", 0.7716, 0.791, 0.8319], ["Be", 0.3913, 0.8992, 0.8426], ["Be", 0.3505, 0.1595, 0.6144], ["Be", 0.1036, 0.2985, 0.7817], ["Be", 0.9531, 0.223, 0.9283], ["Be", 0.7244, 0.004, 0.8751], ["N", 0.4743, 0.5718, 0.6251], ["O", 0.6526, 0.0278, 0.6972], ["O", 0.4401, 0.6681, 0.9079], ["O", 0.7157, 0.865, 0.6449], ["O", 0.543, 0.0528, 0.9123], ["O", 0.2076, 0.3461, 0.6163], ["Be", 0.9999, 0.1941, 0.6323], ["O", 0.1186, 0.4786, 0.9226], ["N", 0.6349, 0.6414, 0.955], ["O", 0.8419, 0.365, 0.7957], ["Be", 0.5802, 0.2942, 0.8567], ["Be", 0.5138, 0.5337, 0.7441], ["Be", 0.5726, 0.0023, 0.8072], ["Be", 0.0636, 0.8394, 0.8845], ["Be", 0.6029, 0.3599, 0.741], ["O", 0.7382, 0.7991, 0.5706], ["Be", 0.8893, 0.0412, 0.837], ["O", 0.1661, 0.079, 0.9024], ["O", 0.4955, 0.485, 0.9295], ["Be", 0.875, 0.4797, 0.7596], ["Be", 0.6702, 0.8439, 0.8573], ["Be", 0.4714, 0.3994, 0.8035], ["Be", 0.5185, 0.1394, 0.5759], ["O", 0.5818, 0.7434, 0.6232], ["Be", 0.698, 0.4694, 0.6396], ["Be", 0.458, 0.2841, 0.7297], ["O", 0.7421, 0.9038, 0.7506], ["N", 0.8364, 0.7639, 0.938], ["Be", 0.3451, 0.7778, 0.7745], ["O", 0.6738, 0.9524, 0.8298], ["Be", 0.399, 0.5883, 0.6687], ["Be", 0.8632, 0.0755, 0.7763], ["O", 0.0771, 0.8285, 0.9328], ["Be", 0.092, 0.9015, 0.6978], ["Be", 0.1253, 0.0581, 0.5786], ["Be", 0.5635, 0.2117, 0.8001], ["N", 0.11, 0.656, 0.9744], ["Be", 0.7127, 0.1731, 0.6307], ["Be", 0.9832, 0.3918, 0.6169], ["Be", 0.8622, 0.1274, 0.6791], ["Be", 0.2136, 0.5069, 0.6937], ["O", 0.0693, 0.2439, 0.6733], ["Be", 0.8524, 0.3672, 0.906], ["O", 0.146, 0.1306, 0.9848], ["Be", 0.689, 0.3102, 0.9368], ["Be", 0.9872, 0.9207, 0.5948], ["O", 0.4996, 0.1959, 0.8444], ["Be", 0.2632, 0.3246, 0.8882], ["O", 0.8386, 0.9695, 0.9609], ["N", 0.9765, 0.8932, 0.7173], ["O", 0.3402, 0.3168, 0.7219], ["Be", 0.1578, 0.1757, 0.8693], ["Be", 0.767, 0.9052, 0.7994], ["Be", 0.6552, 0.0177, 0.5785], ["O", 0.1403, 0.8138, 0.671], ["Be", 0.6246, 0.1408, 0.9166], ["Be", 0.7782, 0.6509, 0.6758], ["N", 0.1445, 0.2893, 0.886], ["Be", 0.5452, 0.651, 0.5975], ["N", 0.2553, 0.781, 0.5991], ["Be", 0.71, 0.5105, 0.7133], ["N", 0.6787, 0.5667, 0.67], ["N", 0.8902, 0.4547, 0.8725], ["O", 0.6673, 0.2693, 0.8218], ["N", 0.1538, 0.4039, 0.8051], ["Be", 0.0966, 0.3363, 0.8427], ["N", 0.596, 0.0821, 0.5419], ["Be", 0.3853, 0.2255, 0.8538], ["Be", 0.0447, 0.5122, 0.7128], ["Be", 0.5874, 0.0491, 0.7385], ["O", 0.4614, 0.9992, 0.8351], ["Be", 0.1709, 0.4569, 0.5995], ["O", 0.454, 0.1737, 0.7029], ["Be", 0.2226, 0.3128, 0.7309], ["O", 0.0084, 0.31, 0.9515], ["Be", 0.0671, 0.5792, 0.9381], ["O", 0.4097, 0.8958, 0.6365], ["O", 0.9943, 0.4901, 0.757], ["N", 0.83, 0.1029, 0.7284], ["O", 0.731, 0.2586, 0.5895], ["Be", 0.6898, 0.5571, 0.7875], ["Be", 0.7483, 0.6603, 0.836], ["Be", 0.9787, 0.0075, 0.6947], ["Be", 0.5603, 0.5983, 0.6679], ["Be", 0.4277, 0.3028, 0.5715], ["O", 0.6314, 0.489, 0.7526], ["Be", 0.1984, 0.6467, 0.7416], ["Be", 0.8717, 0.4459, 0.674], ["Be", 0.1567, 0.0179, 0.8572], ["O", 0.3803, 0.8554, 0.8858], ["Be", 0.7899, 0.8768, 0.9367], ["O", 0.4202, 0.8063, 0.7332], ["Be", 0.3674, 0.6946, 0.7148], ["O", 0.3559, 0.1345, 0.8857], ["O", 0.4098, 0.3091, 0.6404], ["O", 0.8536, 0.0298, 0.8831], ["Be", 0.859, 0.6686, 0.7683], ["O", 0.6981, 0.1245, 0.875], ["O", 0.7932, 0.2208, 0.6655], ["Be", 0.3806, 0.4714, 0.9377], ["O", 0.6, 0.4031, 0.622], ["O", 0.6222, 0.1062, 0.7857], ["Be", 0.9398, 0.7243, 0.6288], ["O", 0.9255, 0.8306, 0.6101], ["Be", 0.9187, 0.7815, 0.7276], ["Be", 0.0259, 0.5447, 0.6305], ["Be", 0.3264, 0.8732, 0.9287], ["Be", 0.8219, 0.3022, 0.6222], ["Be", 0.4172, 0.9224, 0.7261], ["O", 0.6931, 0.9114, 0.9067], ["N", 0.6716, 0.1859, 0.9633], ["N", 0.3018, 0.6709, 0.7591], ["Be", 0.376, 0.6153, 0.8626], ["N", 0.4846, 0.9981, 0.7537], ["N", 0.4563, 0.0804, 0.62], ["Be", 0.5314, 0.598, 0.9302], ["O", 0.3061, 0.3933, 0.9224], ["N", 0.1332, 0.6017, 0.706], ["N", 0.755, 0.4191, 0.9339], ["N", 0.2725, 0.1616, 0.6554], ["O", 0.8595, 0.2477, 0.901], ["Be", 0.1756, 0.229, 0.6345], ["N", 0.8921, 0.9573, 0.8018], ["Be", 0.8998, 0.0304, 0.9286], ["Be", 0.8608, 0.0441, 0.608], ["O", 0.6203, 0.7843, 0.7101], ["O", 0.5974, 0.2225, 0.6458], ["Be", 0.1606, 0.7572, 0.9515], ["Be", 0.3426, 0.7984, 0.6357], ["Be", 0.9048, 0.2645, 0.8117], ["Be", 0.9588, 0.8884, 0.769], ["O", 0.7023, 0.291, 0.7405], ["O", 0.1393, 0.0866, 0.5309], ["O", 0.3298, 0.5005, 0.6884]]}, "structure_after_r2scan": {"lattice_angstrom": [[13.113, 0.0, 0.0], [0.0, 13.113, 0.0], [0.0, 0.0, 31.18]], "sites_fractional": [["In", 0.9962, 0.0221, 0.5163], ["In", 0.24, 0.1979, 0.5222], ["In", 0.018, 0.4809, 0.5289], ["In", 0.235, 0.7643, 0.5363], ["In", 0.5396, 0.9821, 0.5088], ["In", 0.7032, 0.2136, 0.5292], ["In", 0.504, 0.5102, 0.5156], ["In", 0.7197, 0.6972, 0.5276], ["Sb", 0.1376, 0.3576, 0.4747], ["Sb", 0.3817, 0.0997, 0.4686], ["Sb", 0.112, 0.8678, 0.4752], ["Sb", 0.3595, 0.6378, 0.4766], ["Sb", 0.6265, 0.3687, 0.4726], ["Sb", 0.8612, 0.1409, 0.4716], ["Sb", 0.6446, 0.8392, 0.4636], ["Sb", 0.8776, 0.6031, 0.48], ["In", 0.0001, 0.252, 0.4198], ["In", 0.2411, 0.9881, 0.4199], ["In", 0.9923, 0.7397, 0.4221], ["In", 0.2502, 0.4996, 0.4218], ["In", 0.4968, 0.2462, 0.4206], ["In", 0.7521, 0.9999, 0.4198], ["In", 0.489, 0.7425, 0.4184], ["In", 0.7494, 0.4939, 0.4205], ["Sb", 0.125, 0.125, 0.368], ["Sb", 0.375, 0.375, 0.368], ["Sb", 0.125, 0.625, 0.368], ["Sb", 0.375, 0.875, 0.368], ["Sb", 0.625, 0.125, 0.368], ["Sb", 0.875, 0.375, 0.368], ["Sb", 0.625, 0.625, 0.368], ["Sb", 0.875, 0.875, 0.368], ["In", 0.0, 0.0, 0.3154], ["In", 0.25, 0.25, 0.3154], ["In", 0.0, 0.5, 0.3154], ["In", 0.25, 0.75, 0.3154], ["In", 0.5, 0.0, 0.3154], ["In", 0.75, 0.25, 0.3154], ["In", 0.5, 0.5, 0.3154], ["In", 0.75, 0.75, 0.3154], ["Sb", 0.125, 0.375, 0.2628], ["Sb", 0.375, 0.125, 0.2628], ["Sb", 0.125, 0.875, 0.2628], ["Sb", 0.375, 0.625, 0.2628], ["Sb", 0.625, 0.375, 0.2628], ["Sb", 0.875, 0.125, 0.2628], ["Sb", 0.625, 0.875, 0.2628], ["Sb", 0.875, 0.625, 0.2628], ["In", 0.0, 0.25, 0.2103], ["In", 0.25, 0.0, 0.2103], ["In", 0.0, 0.75, 0.2103], ["In", 0.25, 0.5, 0.2103], ["In", 0.5, 0.25, 0.2103], ["In", 0.75, 0.0, 0.2103], ["In", 0.5, 0.75, 0.2103], ["In", 0.75, 0.5, 0.2103], ["Sb", 0.125, 0.125, 0.1577], ["Sb", 0.375, 0.375, 0.1577], ["Sb", 0.125, 0.625, 0.1577], ["Sb", 0.375, 0.875, 0.1577], ["Sb", 0.625, 0.125, 0.1577], ["Sb", 0.875, 0.375, 0.1577], ["Sb", 0.625, 0.625, 0.1577], ["Sb", 0.875, 0.875, 0.1577], ["In", 0.0025, 0.9963, 0.1057], ["In", 0.2592, 0.247, 0.1058], ["In", 0.9935, 0.5034, 0.1038], ["In", 0.2459, 0.7576, 0.1038], ["In", 0.5045, 0.9942, 0.1049], ["In", 0.7451, 0.2595, 0.1058], ["In", 0.4895, 0.5092, 0.1048], ["In", 0.756, 0.7466, 0.1033], ["Sb", 0.146, 0.3917, 0.0579], ["Sb", 0.3838, 0.121, 0.051], ["Sb", 0.1026, 0.8612, 0.0496], ["Sb", 0.393, 0.6544, 0.0509], ["Sb", 0.6155, 0.3824, 0.0526], ["Sb", 0.8897, 0.1435, 0.0591], ["Sb", 0.6484, 0.894, 0.0512], ["Sb", 0.8618, 0.6132, 0.0472], ["In", 0.0496, 0.2375, 0.0134], ["In", 0.2372, 0.998, 0.0099], ["In", 0.9682, 0.739, 0.9849], ["In", 0.2179, 0.5646, 0.0119], ["In", 0.5465, 0.2138, 0.0047], ["In", 0.7516, 0.0572, 0.0027], ["In", 0.5652, 0.7469, 0.9955], ["In", 0.7159, 0.5012, 0.9889], ["N", 0.8166, 0.5515, 0.7989], ["N", 0.0052, 0.4332, 0.6694], ["Be", 0.6218, 0.2849, 0.6059], ["Be", 0.339, 0.6588, 0.9402], ["Be", 0.5351, 0.3949, 0.8997], ["Be", 0.6416, 0.8294, 0.5992], ["N", 0.9468, 0.0609, 0.6536], ["N", 0.423, 0.4687, 0.7726], ["O", 0.7642, 0.6078, 0.8887], ["O", 0.6394, 0.6204, 0.8176], ["O", 0.9441, 0.2692, 0.6144], ["Be", 0.2217, 0.1284, 0.7872], ["Be", 0.8947, 0.8017, 0.828], ["O", 0.5259, 0.3898, 0.8509], ["O", 0.3322, 0.0913, 0.7762], ["Be", 0.2086, 0.8147, 0.8315], ["N", 0.9521, 0.7437, 0.7852], ["Be", 0.5229, 0.7244, 0.7225], ["N", 0.1076, 0.9367, 0.6072], ["O", 0.575, 0.9238, 0.5855], ["O", 0.9758, 0.6045, 0.9144], ["O", 0.8258, 0.4559, 0.7195], ["Be", 0.8152, 0.1424, 0.8769], ["Be", 0.0325, 0.6954, 0.8231], ["N", 0.1596, 0.2039, 0.7555], ["O", 0.5141, 0.286, 0.7774], ["Be", 0.5452, 0.6726, 0.8351], ["Be", 0.4008, 0.07, 0.7338], ["Be", 0.9132, 0.7034, 0.904], ["O", 0.0258, 0.6463, 0.642], ["O", 0.3228, 0.3093, 0.8509], ["Be", 0.1714, 0.598, 0.846], ["Be", 0.466, 0.073, 0.8778], ["Be", 0.3544, 0.2257, 0.6835], ["O", 0.5909, 0.29, 0.9108], ["Be", 0.7378, 0.2968, 0.7901], ["O", 0.9697, 0.7665, 0.8664], ["Be", 0.6344, 0.7816, 0.6632], ["N", 0.2678, 0.5304, 0.8647], ["Be", 0.4775, 0.9571, 0.6091], ["O", 0.338, 0.6843, 0.6636], ["O", 0.1403, 0.8913, 0.8571], ["Be", 0.7965, 0.496, 0.9004], ["Be", 0.8493, 0.4464, 0.828], ["O", 0.9802, 0.0984, 0.9396], ["Be", 0.6982, 0.975, 0.6571], ["O", 0.514, 0.8352, 0.9439], ["Be", 0.5193, 0.1367, 0.6618], ["Be", 0.4786, 0.7748, 0.9006], ["O", 0.5938, 0.6179, 0.5531], ["O", 0.3458, 0.9867, 0.7006], ["Be", 0.3082, 0.398, 0.6448], ["Be", 0.1567, 0.8324, 0.6258], ["O", 0.8211, 0.6812, 0.6357], ["O", 0.2792, 0.756, 0.9507], ["O", 0.4344, 0.6351, 0.827], ["Be", 0.4075, 0.016, 0.7949], ["N", 0.1173, 0.0194, 0.6969], ["O", 0.1653, 0.3943, 0.7163], ["O", 0.9221, 0.9924, 0.5728], ["Be", 0.3677, 0.0171, 0.6494], ["O", 0.156, 0.7106, 0.831], ["O", 0.8114, 0.4064, 0.6388], ["Be", 0.2372, 0.0448, 0.6888], ["O", 0.1074, 0.1332, 0.6126], ["O", 0.5642, 0.769, 0.8632], ["Be", 0.7646, 0.2006, 0.7189], ["Be", 0.2569, 0.414, 0.8355], ["O", 0.3066, 0.5499, 0.9534], ["Be", 0.9776, 0.5279, 0.8759], ["Be", 0.0747, 0.028, 0.6441], ["Be", 0.2351, 0.483, 0.915], ["Be", 0.0884, 0.3486, 0.927], ["O", 0.5365, 0.2529, 0.5729], ["Be", 0.5269, 0.3226, 0.6603], ["Be", 0.1095, 0.1489, 0.7147], ["O", 0.3148, 0.8464, 0.8089], ["Be", 0.74, 0.6708, 0.9306], ["Be", 0.2848, 0.0541, 0.9179], ["Be", 0.0672, 0.4734, 0.801], ["N", 0.7385, 0.0489, 0.6202], ["Be", 0.5243, 0.4589, 0.6037], ["O", 0.1764, 0.096, 0.8317], ["Be", 0.7307, 0.7854, 0.7305], ["Be", 0.8053, 0.7949, 0.6159], ["O", 0.5174, 0.3585, 0.7073], ["N", 0.8184, 0.6986, 0.7239], ["O", 0.3393, 0.2283, 0.5718], ["Be", 0.7084, 0.1387, 0.8258], ["O", 0.0165, 0.2543, 0.8213], ["Be", 0.379, 0.5788, 0.7876], ["N", 0.4871, 0.6106, 0.7108], ["Be", 0.0959, 0.0904, 0.9453], ["N", 0.4425, 0.4295, 0.5664], ["Be", 0.1037, 0.6813, 0.6768], ["N", 0.2683, 0.5158, 0.6103], ["Be", 0.2675, 0.6369, 0.6234], ["N", 0.8399, 0.1354, 0.8225], ["N", 0.0517, 0.4624, 0.5915], ["O", 0.0512, 0.5631, 0.8368], ["Be", 0.3823, 0.5119, 0.5948], ["O", 0.3032, 0.9663, 0.9496], ["Be", 0.5744, 0.9268, 0.9261], ["Be", 0.1046, 0.3459, 0.6762], ["Be", 0.7508, 0.9927, 0.7293], ["Be", 0.3894, 0.4144, 0.7264], ["O", 0.7711, 0.7749, 0.8353], ["Be", 0.3903, 0.8838, 0.8452], ["Be", 0.3608, 0.179, 0.6175], ["Be", 0.1006, 0.2801, 0.7875], ["Be", 0.9489, 0.2103, 0.9313], ["Be", 0.722, 0.9876, 0.8782], ["N", 0.4836, 0.5609, 0.6263], ["O", 0.6512, 0.0181, 0.701], ["O", 0.4388, 0.6535, 0.9117], ["O", 0.7134, 0.8596, 0.6474], ["O", 0.5399, 0.0381, 0.916], ["O", 0.196, 0.3411, 0.6359], ["Be", 0.0051, 0.1793, 0.6367], ["O", 0.1176, 0.4648, 0.9288], ["N", 0.6337, 0.6291, 0.9574], ["O", 0.84, 0.3443, 0.8015], ["Be", 0.5781, 0.2804, 0.8601], ["Be", 0.5176, 0.5212, 0.7464], ["Be", 0.5702, 0.9858, 0.8092], ["Be", 0.0651, 0.8253, 0.8867], ["Be", 0.6024, 0.3477, 0.7436], ["O", 0.7388, 0.8045, 0.5727], ["Be", 0.8864, 0.0236, 0.841], ["O", 0.1646, 0.0629, 0.9061], ["O", 0.4944, 0.4706, 0.9334], ["Be", 0.8821, 0.478, 0.7612], ["Be", 0.6686, 0.827, 0.8592], ["Be", 0.4745, 0.3878, 0.8058], ["Be", 0.5271, 0.1368, 0.579], ["O", 0.5786, 0.7426, 0.6233], ["Be", 0.7056, 0.4566, 0.6431], ["Be", 0.4578, 0.2648, 0.7341], ["O", 0.7403, 0.8906, 0.7536], ["N", 0.8363, 0.7514, 0.9411], ["Be", 0.3459, 0.7668, 0.7746], ["O", 0.672, 0.9359, 0.833], ["Be", 0.4066, 0.5748, 0.6686], ["Be", 0.8622, 0.0601, 0.7801], ["O", 0.0793, 0.8159, 0.9352], ["Be", 0.0933, 0.8861, 0.7017], ["Be", 0.1335, 0.0424, 0.5824], ["Be", 0.5623, 0.1966, 0.8039], ["N", 0.1079, 0.6452, 0.9779], ["Be", 0.716, 0.1665, 0.6355], ["Be", 0.988, 0.3768, 0.6209], ["Be", 0.8643, 0.1138, 0.6833], ["Be", 0.2216, 0.4945, 0.7021], ["O", 0.0793, 0.2257, 0.6774], ["Be", 0.8519, 0.3532, 0.9083], ["O", 0.1438, 0.1198, 0.9879], ["Be", 0.6898, 0.2969, 0.9387], ["Be", 0.9874, 0.9101, 0.5983], ["O", 0.4973, 0.1821, 0.8483], ["Be", 0.2619, 0.3088, 0.8947], ["O", 0.8381, 0.9557, 0.9649], ["N", 0.9786, 0.8803, 0.7215], ["O", 0.3394, 0.2985, 0.7266], ["Be", 0.1593, 0.1614, 0.8735], ["Be", 0.7659, 0.8903, 0.8023], ["Be", 0.6613, 0.015, 0.5828], ["O", 0.1407, 0.7975, 0.6746], ["Be", 0.6232, 0.1241, 0.9193], ["Be", 0.7782, 0.6409, 0.6786], ["N", 0.1427, 0.273, 0.8922], ["Be", 0.5518, 0.6447, 0.5994], ["N", 0.2417, 0.7508, 0.6012], ["Be", 0.7167, 0.4972, 0.7164], ["N", 0.6836, 0.5531, 0.6733], ["N", 0.8919, 0.4403, 0.8756], ["O", 0.6655, 0.2536, 0.8257], ["N", 0.1512, 0.3861, 0.8109], ["Be", 0.0941, 0.3186, 0.8483], ["N", 0.6148, 0.0873, 0.5461], ["Be", 0.3836, 0.2121, 0.8586], ["Be", 0.0593, 0.4816, 0.7167], ["Be", 0.5864, 0.0363, 0.7422], ["O", 0.4587, 0.9844, 0.8386], ["Be", 0.1728, 0.4403, 0.6049], ["O", 0.4581, 0.1591, 0.7063], ["Be", 0.2226, 0.3022, 0.7393], ["O", 0.0009, 0.2995, 0.9547], ["Be", 0.0645, 0.5662, 0.9423], ["O", 0.3871, 0.8986, 0.6292], ["O", 0.9996, 0.477, 0.7607], ["N", 0.8294, 0.0893, 0.7324], ["O", 0.7353, 0.2519, 0.5944], ["Be", 0.6924, 0.5418, 0.7903], ["Be", 0.7493, 0.6458, 0.8393], ["Be", 0.9826, 0.9938, 0.6986], ["Be", 0.5654, 0.5808, 0.6706], ["Be", 0.4317, 0.3078, 0.5699], ["O", 0.6349, 0.4749, 0.7549], ["Be", 0.2016, 0.638, 0.7424], ["Be", 0.8818, 0.4299, 0.6783], ["Be", 0.1571, 0.0041, 0.8603], ["O", 0.3763, 0.8387, 0.8882], ["Be", 0.7883, 0.8643, 0.94], ["O", 0.4223, 0.7924, 0.7332], ["Be", 0.371, 0.6815, 0.7153], ["O", 0.3547, 0.1209, 0.8907], ["O", 0.4027, 0.3006, 0.6449], ["O", 0.8513, 0.0139, 0.8872], ["Be", 0.8598, 0.6575, 0.7715], ["O", 0.6957, 0.1078, 0.8784], ["O", 0.7981, 0.2104, 0.67], ["Be", 0.3796, 0.4563, 0.9425], ["O", 0.605, 0.3939, 0.6263], ["O", 0.6207, 0.0914, 0.7897], ["Be", 0.9335, 0.7127, 0.632], ["O", 0.9253, 0.8207, 0.614], ["Be", 0.921, 0.7686, 0.7313], ["Be", 0.0259, 0.5303, 0.6357], ["Be", 0.3259, 0.8578, 0.932], ["Be", 0.8286, 0.2907, 0.6264], ["Be", 0.4212, 0.9091, 0.7264], ["O", 0.6904, 0.8976, 0.9107], ["N", 0.6707, 0.172, 0.9654], ["N", 0.3057, 0.658, 0.7601], ["Be", 0.3741, 0.5978, 0.8658], ["N", 0.4861, 0.9807, 0.7576], ["N", 0.4613, 0.0813, 0.6203], ["Be", 0.5299, 0.584, 0.9332], ["O", 0.304, 0.3771, 0.9293], ["N", 0.1393, 0.5862, 0.7075], ["N", 0.7552, 0.406, 0.9362], ["N", 0.2814, 0.1394, 0.6575], ["O", 0.855, 0.2331, 0.9041], ["Be", 0.1767, 0.2043, 0.6421], ["N", 0.8906, 0.9391, 0.8062], ["Be", 0.8989, 0.0165, 0.9323], ["Be", 0.863, 0.0349, 0.6131], ["O", 0.622, 0.7704, 0.7108], ["O", 0.6, 0.2163, 0.6506], ["Be", 0.1608, 0.7441, 0.9544], ["Be", 0.3378, 0.7896, 0.633], ["Be", 0.9028, 0.2463, 0.8167], ["Be", 0.96, 0.8741, 0.7727], ["O", 0.7003, 0.2776, 0.7438], ["O", 0.1456, 0.0736, 0.5349], ["O", 0.3355, 0.4746, 0.6873]]}, "definitions": "The barrier for holes is the channel's valence edge less the insulator's, and that for electrons is the insulator's conduction edge less the channel's. By our own rule, the glass's valence edge passes over one filled level for every 20 anions, which in oxides usually puts it 0.2 to 0.7 eV under the highest, and with nitrogen can put it further. Its conduction edge passes over up to as many empty levels that are spread over fewer than ten atoms.", "notes_on_the_results": {"caveats": ["The channel has next to no gap in this calculation, and any that the real one has would lower the barrier for electrons."]}, "run_times": ["r²SCAN and HSE06 on the channel's crystal in our DFT code (8 atoms): 59 s on 16 vCPUs (AMD EPYC).", "melt, quench and vibrations of the glass with PET-MAD, 6 runs (161 atoms): 1,662 to 3,516 s each on 4 vCPUs (AMD EPYC, Intel Xeon).", "r²SCAN relaxation of the glass in our DFT code, 6 runs (161 atoms): 75 to 212 s each on 16 vCPUs (AMD EPYC).", "levels of the glass in our DFT code, once with HSE06 and twice with dielectric-dependent PBE0, 6 runs (161 atoms): 147 to 275 s each on 16 vCPUs (AMD EPYC).", "melt and quench of the insulator on the channel with PET-MAD, 10 runs (334 atoms): 760 to 2,169 s each on 16 vCPUs (AMD EPYC, Intel Xeon).", "r²SCAN relaxation of the stack in our DFT code, 10 runs (334 atoms): 250 to 619 s each on 16 vCPUs (AMD EPYC, Intel Xeon)."]}